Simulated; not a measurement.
{"material": "amorphous SiO₂/largely crystalline HfO₂ with an oxide layer of 50% Ce and 50% Sn", "family": "dipole layers between amorphous silica and largely crystalline hafnia", "design": {"dopant": "Sn", "codopant": "Ce", "share": 50}, "added_cations_1e14_per_cm2": {"Ce": 3.63, "Sn": 3.63}, "method": "Learned potentials made this structure. NEP89 quenched the two films, and PET-MAD relaxed them, and then, with every mass set to 25 u, melted the middle of the stack at 5000 K, held it at 3200 K for 4.5 ps, cooled it to 1400 K in 9 ps and then to 100 K, and relaxed it. r²SCAN at 500 eV (PAW, Γ point, dipole correction) then relaxed it for up to 12 steps, towards 0.12 eV/Å. Atoms tagged 0 stayed where the potentials put them, and those tagged 2 moved as one body. The undoped stacks' and crystalline oxides' values were calculated beforehand in the DFT code, with the same PAW files. A threshold shift is the vacuum step of a blank, which is the same stack with a layer of HfO₂, less this stack's.", "check_against_measurements": "This method missed its check: for six elements, differences between mean shifts were 0.32 V off, where 0.25 was allowed and predicting no change gives 0.44. That supports a large change's direction, and not its size. The other quantities are unchecked. No measured shift was compared for Ce. No measured shift was compared for Sn.", "limits": "There is no silicon channel, gate metal or fixed charge, and the layer was put at the interface by hand. The potentials have no explicit long-range electrostatics. PET-MAD's energies favour large dipoles more than r²SCAN's do, so it probably exaggerates differences between layers. The slab's free faces can set its gap. The melt's height is fixed by an assumed volume for each oxide, which the added thickness mostly repeats.", "note": "This is one small glass. Its step scatters from glass to glass by 0.6 to 1.2 V, depending on the layer, so only the mean of many is a prediction. A state's shares are as the DFT code divides it among the atoms, and another division would give other shares.", "zero_of_the_shifts": "The blank only adds HfO₂ to HfO₂, which should shift nothing, yet its vacuum step lies 0.26 ± 0.05 V from that of the stack with no layer, for an unknown cause. So the zero of these shifts is unsure by about that much, and those from the blank were mostly more negative than the measured ones.", "threshold_shift_of_all_cells_V": {"mean": -0.331, "standard_error": 0.055, "cells": 119, "mean_from_the_stack_with_no_layer": -0.073}, "r2SCAN": {"vacuum_step_hafnia_less_silica_eV": -0.837, "slab_gap_eV": 1.174, "highest_filled_state_shares": {"Si": 0.0, "O": 0.95, "Hf": 0.05, "Sn": 0.0, "Ce": 0.0}, "lowest_empty_state_shares": {"Si": 0.0, "O": 0.05, "Hf": 0.0, "Sn": 0.0, "Ce": 0.95}, "threshold_shift_V": -0.707, "largest_force_left_eV_per_angstrom": 0.559, "dopants": {"Ce": {"effective_coordination_number": 5.77, "oxygen_bond_angstrom": 2.287, "share_of_its_oxygens_on_Si": 0.17, "share_of_its_oxygens_on_Hf": 0.74}, "Sn": {"effective_coordination_number": 4.58, "oxygen_bond_angstrom": 1.996, "share_of_its_oxygens_on_Si": 0.35, "share_of_its_oxygens_on_Hf": 0.65}}, "Si_O_Si_bridges": 43, "oxygens_on_one_Si": 10, "O_O_bonds": 0}, "structure_from_the_learned_potentials": {"cell_angstrom": [10.5, 10.5, 29.0], "elements": "Si O Si Si Si O O O O Si O O Si O O O O O Si O O Si O O Si Si O Si O Si O O O O Si O O Si O Si O O O Si Si O Si Si Si O Si O O O Si O O O O O O O O Si O O O O O Si O O Hf O Hf O O O O O O Hf O O O Hf Hf O Hf O O Hf Hf Hf O O Hf O Hf O O Hf Hf Hf O Hf O O O Hf O O Hf Hf Hf O O O O O O Hf O O Hf O O O O O O O O O O Hf O O Hf Hf O O O O O O Sn Ce O Ce O O O O O O Ce Sn O O O Ce Sn O O O O Sn", "tags": "000010011100010000011100110110011101101110000110110000111001101111001000221212122212212122222111211121122122221122122121122111222221111112111111111111111111111111111111", "positions_angstrom": [[8.664, 9.329, 6.07], [10.185, 8.838, 6.009], [7.684, 6.596, 5.923], [7.259, 2.282, 8.348], [6.155, 8.719, 10.933], [2.057, 10.131, 5.991], [5.978, 1.662, 7.555], [2.804, 5.785, 11.367], [5.164, 7.474, 11.542], [2.812, 2.363, 8.925], [9.453, 3.037, 5.076], [3.985, 9.291, 7.466], [4.941, 5.082, 6.096], [10.336, 8.076, 10.268], [10.035, 4.465, 7.325], [1.264, 8.725, 8.054], [8.048, 9.364, 7.59], [1.68, 3.224, 8.122], [7.469, 8.053, 8.389], [2.534, 1.814, 10.402], [3.598, 7.362, 9.433], [2.44, 0.501, 11.385], [6.226, 5.941, 5.58], [8.746, 0.332, 5.459], [5.27, 4.351, 8.999], [4.125, 6.48, 10.712], [8.416, 2.32, 7.233], [9.169, 0.946, 10.399], [4.167, 3.201, 9.075], [5.539, 1.998, 6.009], [4.389, 0.881, 5.739], [0.272, 6.2, 12.026], [2.655, 6.722, 19.282], [7.84, 1.4, 9.567], [3.386, 0.126, 6.78], [10.136, 0.041, 9.421], [0.727, 4.971, 9.797], [2.026, 5.938, 5.943], [8.502, 7.459, 12.377], [2.834, 7.275, 15.322], [6.765, 3.723, 8.905], [6.88, 1.986, 5.086], [7.811, 8.13, 5.321], [4.512, 8.522, 8.767], [0.859, 4.606, 8.239], [9.968, 2.279, 10.912], [0.332, 2.358, 12.309], [1.22, 8.806, 6.433], [1.269, 5.17, 11.325], [5.143, 5.297, 10.282], [9.922, 4.499, 5.696], [8.8, 5.603, 5.3], [1.813, 5.718, 7.544], [5.887, 7.891, 8.248], [10.03, 7.627, 11.826], [1.159, 3.776, 12.167], [6.557, 8.236, 14.906], [4.932, 5.23, 7.699], [3.539, 5.602, 5.477], [3.712, 0.099, 12.274], [1.31, 1.06, 12.418], [0.9, 5.006, 5.18], [5.087, 9.499, 9.947], [0.674, 9.27, 9.521], [7.488, 8.281, 10.02], [2.007, 1.763, 16.238], [4.967, 3.49, 5.785], [1.839, 7.519, 5.69], [0.321, 8.722, 12.722], [8.409, 1.913, 5.662], [7.998, 6.759, 7.537], [3.024, 1.074, 8.024], [6.283, 5.249, 22.398], [7.394, 3.499, 22.108], [5.346, 0.013, 19.497], [10.116, 10.496, 21.91], [3.078, 8.103, 16.689], [7.725, 1.75, 23.922], [3.556, 5.847, 15.279], [4.916, 1.746, 23.874], [10.115, 3.492, 21.906], [3.618, 10.496, 23.497], [0.073, 6.46, 17.763], [2.146, 10.495, 22.105], [7.396, 0.001, 22.108], [10.163, 5.653, 15.978], [1.031, 1.746, 22.387], [5.98, 5.356, 20.203], [1.033, 8.746, 22.39], [2.474, 8.747, 23.92], [2.474, 1.749, 23.913], [8.871, 3.496, 23.495], [1.033, 5.245, 22.388], [9.939, 3.343, 19.824], [3.828, 9.368, 18.86], [1.214, 9.924, 15.82], [6.284, 8.75, 22.396], [6.479, 9.568, 12.244], [0.718, 6.838, 19.533], [9.209, 7.58, 15.388], [4.867, 10.499, 21.914], [7.4, 5.551, 18.34], [7.662, 3.724, 14.819], [8.87, 10.498, 23.497], [7.727, 5.247, 23.924], [10.447, 0.192, 19.635], [10.168, 1.747, 23.866], [4.917, 5.248, 23.873], [2.145, 6.996, 22.106], [6.28, 1.749, 22.397], [6.38, 5.396, 14.758], [6.087, 3.87, 17.972], [3.619, 6.995, 23.498], [3.616, 3.496, 23.497], [5.693, 1.326, 16.392], [10.114, 6.995, 21.906], [4.917, 8.746, 23.87], [0.643, 8.788, 20.198], [2.474, 5.246, 23.919], [8.946, 5.225, 14.212], [7.838, 7.548, 18.077], [8.873, 6.997, 23.498], [7.727, 8.753, 23.924], [1.059, 1.849, 20.298], [5.218, 3.531, 19.756], [0.759, 5.047, 20.327], [4.866, 6.997, 21.913], [10.169, 5.244, 23.863], [4.866, 3.496, 21.915], [2.146, 3.498, 22.102], [10.169, 8.742, 23.866], [8.379, 4.94, 16.712], [8.366, 2.187, 16.012], [5.457, 6.334, 17.652], [9.494, 10.226, 17.786], [4.972, 4.883, 16.335], [6.498, 0.061, 17.814], [7.395, 7.0, 22.114], [2.851, 10.077, 17.073], [2.342, 2.515, 18.266], [3.328, 3.825, 16.917], [1.51, 0.485, 18.31], [5.722, 3.117, 15.529], [6.61, 0.416, 14.809], [4.199, 1.325, 18.064], [7.363, 2.622, 13.241], [2.512, 3.441, 14.943], [4.546, 7.269, 19.461], [6.049, 8.779, 20.224], [10.36, 1.528, 16.268], [1.936, 9.762, 10.424], [5.998, 1.764, 20.284], [0.38, 3.051, 18.032], [0.646, 4.027, 15.554], [8.783, 0.15, 11.746], [9.956, 2.178, 13.673], [4.916, 9.549, 13.77], [0.205, 8.779, 14.643], [9.235, 10.234, 14.86], [4.225, 0.177, 15.678], [1.206, 7.013, 15.115], [7.943, 9.098, 16.801], [8.211, 0.87, 13.512], [3.308, 8.208, 14.082], [8.59, 4.754, 19.624], [3.333, 3.618, 19.553], [9.02, 1.594, 19.787], [7.696, 6.826, 14.102]]}, "structure_after_r2SCAN": {"cell_angstrom": [10.5, 10.5, 29.0], "elements": "Si O Si Si Si O O O O Si O O Si O O O O O Si O O Si O O Si Si O Si O Si O O O O Si O O Si O Si O O O Si Si O Si Si Si O Si O O O Si O O O O O O O O Si O O O O O Si O O Hf O Hf O O O O O O Hf O O O Hf Hf O Hf O O Hf Hf Hf O O Hf O Hf O O Hf Hf Hf O Hf O O O Hf O O Hf Hf Hf O O O O O O Hf O O Hf O O O O O O O O O O Hf O O Hf Hf O O O O O O Sn Ce O Ce O O O O O O Ce Sn O O O Ce Sn O O O O Sn", "tags": "000010011100010000011100110110011101101110000110110000111001101111001000221212122212212122222111211121122122221122122121122111222221111112111111111111111111111111111111", "positions_angstrom": [[8.664, 9.329, 6.07], [10.185, 8.838, 6.009], [7.684, 6.596, 5.923], [7.259, 2.282, 8.348], [6.165, 8.794, 10.892], [2.057, 10.131, 5.991], [5.978, 1.662, 7.555], [2.86, 5.714, 11.358], [5.286, 7.492, 11.545], [2.807, 2.368, 8.919], [9.453, 3.037, 5.076], [3.985, 9.291, 7.466], [4.941, 5.082, 6.096], [10.267, 8.065, 10.055], [10.035, 4.465, 7.325], [1.264, 8.725, 8.054], [8.048, 9.364, 7.59], [1.68, 3.224, 8.122], [7.469, 8.053, 8.389], [2.453, 1.845, 10.398], [3.618, 7.378, 9.491], [2.32, 0.54, 11.375], [6.226, 5.941, 5.58], [8.746, 0.332, 5.459], [5.269, 4.355, 9.003], [4.174, 6.489, 10.746], [8.416, 2.32, 7.233], [9.219, 0.998, 10.303], [4.152, 3.217, 9.126], [5.539, 1.998, 6.009], [4.389, 0.881, 5.739], [0.28, 6.236, 11.923], [2.364, 6.938, 18.539], [7.835, 1.406, 9.562], [3.386, 0.126, 6.78], [10.18, 0.128, 9.302], [0.757, 4.896, 9.824], [2.026, 5.938, 5.943], [8.449, 7.496, 12.112], [2.566, 7.164, 14.552], [6.76, 3.722, 8.901], [6.88, 1.986, 5.086], [7.811, 8.13, 5.321], [4.512, 8.522, 8.767], [0.859, 4.606, 8.239], [9.971, 2.361, 10.852], [0.22, 2.406, 12.303], [1.22, 8.806, 6.433], [1.308, 5.176, 11.321], [5.197, 5.322, 10.287], [9.922, 4.499, 5.696], [8.8, 5.603, 5.3], [1.813, 5.718, 7.544], [5.887, 7.891, 8.248], [9.988, 7.628, 11.604], [1.209, 3.812, 12.318], [6.274, 8.132, 14.55], [4.932, 5.23, 7.699], [3.539, 5.602, 5.477], [3.599, 0.142, 12.264], [1.195, 1.107, 12.425], [0.9, 5.006, 5.18], [5.057, 9.528, 9.94], [0.648, 9.312, 9.454], [7.484, 8.384, 9.99], [1.778, 2.016, 15.48], [4.967, 3.49, 5.785], [1.839, 7.519, 5.69], [0.251, 8.777, 12.443], [8.409, 1.913, 5.662], [7.998, 6.759, 7.537], [3.024, 1.074, 8.024], [6.232, 5.269, 21.855], [7.344, 3.519, 21.565], [5.148, 0.021, 19.144], [10.065, 10.517, 21.367], [3.167, 8.132, 15.716], [7.674, 1.77, 23.379], [3.152, 5.595, 14.555], [4.866, 1.767, 23.331], [10.064, 3.512, 21.363], [3.568, 10.516, 22.954], [-0.29, 6.627, 17.33], [2.096, 10.516, 21.562], [7.346, 0.021, 21.565], [9.72, 5.836, 15.606], [0.98, 1.766, 21.844], [5.833, 5.3, 19.628], [0.982, 8.766, 21.847], [2.424, 8.767, 23.377], [2.423, 1.769, 23.37], [8.82, 3.516, 22.952], [0.982, 5.265, 21.845], [9.835, 3.444, 19.317], [3.69, 9.354, 18.314], [1.057, 9.936, 15.416], [6.233, 8.771, 21.853], [6.435, 9.702, 12.196], [0.468, 6.898, 19.084], [8.902, 7.646, 14.944], [4.816, 10.519, 21.371], [7.165, 5.623, 17.933], [7.434, 3.618, 14.273], [8.819, 10.519, 22.954], [7.676, 5.268, 23.381], [10.35, 0.249, 19.111], [10.118, 1.767, 23.323], [4.866, 5.268, 23.33], [2.094, 7.016, 21.563], [6.23, 1.77, 21.854], [6.072, 5.348, 14.146], [5.854, 3.777, 17.378], [3.568, 7.016, 22.955], [3.566, 3.516, 22.954], [5.629, 1.536, 16.174], [10.063, 7.015, 21.363], [4.866, 8.766, 23.327], [0.546, 8.86, 19.657], [2.423, 5.266, 23.376], [8.63, 5.21, 13.732], [7.55, 7.573, 17.657], [8.822, 7.017, 22.955], [7.676, 8.773, 23.38], [1.022, 1.899, 19.72], [5.01, 3.459, 19.225], [0.708, 5.079, 19.771], [4.815, 7.017, 21.37], [10.118, 5.265, 23.32], [4.815, 3.517, 21.372], [2.095, 3.518, 21.558], [10.118, 8.762, 23.323], [7.974, 5.022, 16.205], [7.905, 2.213, 15.714], [5.194, 6.3, 17.177], [9.355, 10.281, 17.288], [4.869, 4.89, 15.822], [6.359, 0.112, 17.505], [7.344, 7.02, 21.57], [2.697, 9.94, 16.623], [2.191, 2.558, 17.857], [3.149, 3.957, 16.458], [1.398, 0.579, 17.7], [5.441, 3.11, 14.923], [6.384, 0.291, 14.688], [4.118, 1.555, 17.813], [7.156, 2.402, 12.778], [2.07, 3.842, 14.79], [4.295, 7.218, 19.054], [5.864, 8.752, 19.712], [10.042, 1.565, 15.839], [1.862, 9.784, 10.427], [5.945, 1.774, 19.776], [0.243, 3.124, 17.497], [0.254, 4.28, 15.136], [8.884, 0.124, 11.6], [9.773, 2.349, 13.61], [4.585, 9.428, 13.743], [-0.067, 8.846, 14.317], [8.972, 10.271, 14.502], [4.068, 0.322, 15.503], [0.957, 7.049, 14.697], [7.649, 9.186, 16.393], [7.703, 0.551, 13.11], [3.129, 7.905, 13.255], [8.518, 4.875, 19.087], [3.133, 3.778, 19.076], [8.963, 1.672, 19.243], [7.394, 6.788, 13.625]]}, "run_times": ["melt and quench of 2 cells with the learned potential PET-MAD, 64 runs (168 atoms): 2,200 to 5,643 s each on 4 vCPUs (AMD EPYC, Intel Xeon).", "r²SCAN relaxation, 127 runs (168 atoms): 482 to 7,716 s each on 16 vCPUs (AMD EPYC, Intel Xeon).", "HSE06 single point, 4 runs (168 atoms): 494 to 1,278 s each on 16 vCPUs (AMD EPYC, Intel Xeon)."]}